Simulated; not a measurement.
{"formula": "Yb2Si2O7", "space_group": "C2/m", "property": "relaxed structure and formation energy", "method": {"name": "r²SCAN", "program": "our DFT code", "known_error": "On oxides and halides in our tests, it missed measured formation enthalpies by 0.07 eV per atom and volumes by 1% on average."}, "notes": ["A learned potential took the relaxation's first steps, and DFT finished it. No distortion of lower symmetry was looked for, except any that an order of spins or orbitals brings, so the crystal may be unstable against one.", "The values with spin–orbit coupling rest on a further run, with no atom moved and the spins started along c. All the others leave it out. In our tests on six compounds, our DFT code and VASP differed by 0.01 eV per atom on average in the coupling's effect on the formation energy.", "The hull is built from a list of measured and predicted phases of these elements, in the same method. Most of those were relaxed by a learned potential and then loosely by DFT, which in a few left the potential's cell as it was.", "A label such as O1 counts that element's sites, in the structure's order.", "The formation energy is relative to fcc Yb, diamond Si and O₂ molecules.", "r²SCAN binds trivalent Yb too weakly, by about 0.6 eV for each Yb atom beyond its usual error, and divalent YbCl₂ by 0.4, in our tests against measurement. It also puts Yb's filled 4f levels too high, which narrows the gap of a compound of divalent Yb or closes it.", "Its gap is called direct or indirect in the zone of the magnetic cell, which is twice as large as the crystal's primitive cell and folds its bands.", "Beside the open 4f shell of trivalent Ce, Eu or Yb, the gap in r²SCAN usually opens at the 4f levels, and was 4 to 8 times too narrow in our tests on five oxides.", "With spin–orbit coupling a gap in r²SCAN is usually too narrow, so it needn't be nearer the real one than the gap without.", "r²SCAN can choose the wrong magnetic order, or give one to a crystal that really has none."], "caution": "Some of these results are doubtful; see the notes after them.", "values": {"formation_energy_eV_per_atom": -3.296, "energy_above_hull_meV_per_atom": 0, "cohesive_energy_eV_per_atom": 6.32, "band_gap_eV": 1.01, "gap_is_direct": true, "least_direct_gap_eV": 1.01, "density_g_per_cm3": 6.14, "volume_Å3_per_atom": 12.65, "magnetic_order": "antiferromagnetic", "kind_of_order_is_decided_in_this_method": false, "net_moment_μB_per_formula_unit": 0.0, "formation_energy_with_spin_orbit_eV_per_atom": -3.318, "band_gap_with_spin_orbit_eV": 0.73, "dimensions_of_bonding": 3, "is_polar": false, "nearest_neighbours_Å": {"Si–O": 1.62, "Yb–O": 2.21}, "neighbours": {"Yb": "6 O (4 at 2.21 and 2 at 2.28 Å)", "Si": "4 O (1 at 1.62 and 3 at 1.63 Å) [SiO₄ tetrahedron, angles 105 to 112°]", "O1": "2 Si at 1.63 Å (180° apart)", "O2": "1 Si at 1.62 Å and 2 Yb at 2.21 Å", "O3": "1 Si at 1.63 Å and 2 Yb at 2.21 and 2.28 Å"}, "shortest_distances_of_other_pairs_Å": {"Si–Si": 3.25, "Yb–Yb": 3.42, "Yb–Si": 3.44}, "lowest_mixture_of_other_formulas": [{"formula": "Yb2SiO5", "space_group": "P2_1/c", "share_of_atoms": 0.727, "formation_energy_eV_per_atom": -3.356, "structure_is_by_analogy": true}, {"formula": "SiO2", "space_group": "P3_221", "share_of_atoms": 0.273, "formation_energy_eV_per_atom": -3.021, "structure_is_from": "the Materials Project"}], "energy_above_that_mixture_meV_per_atom": -31}, "measured": ["Measured at an unlisted temperature: a = 6.802 Å, b = 8.875 Å, c = 4.703 Å and β = 102.12° (Smolin and Shepelev, Acta Crystallographica B, 1970; COD 9011104). The relaxed volume is 0.3% larger. In the measured cell, the relaxed fractional coordinates put every atom within 0.02 Å of its measured place.", "Measurements find no magnetic order, at 0.05 K, by neutron diffraction, on a single crystal (with a gapped singlet ground state; Hester et al., arXiv:1810.13096, 2018).", "The measured isotropic shear modulus is 62 GPa (quoted by Hao et al., 2023).", "The measured isotropic Young's modulus is 195 ± 11 GPa, at room temperature, by nanoindentation, on a polycrystal (Toher et al., arXiv:2303.02540, 2023).", "The measured isotropic Poisson's ratio is 0.31 (quoted by Hao et al., 2023).", "The measured melting point is 2182 K, by differential thermal analysis (Costa et al., Journal of the American Ceramic Society, 2018).", "The measured thermal conductivity of the lattice is 5.5 W/(m K), at room temperature, by steady-state thermoreflectance, on a polycrystal (Toher et al., arXiv:2303.02540, 2023).", "The measured heat of fusion is 13.73 kJ per mole of atoms, at 2,182 K, by differential thermal analysis, on a powder (Costa et al., Journal of the American Ceramic Society, 2018).", "Measured: density 6.15 g/cm³ (keiviite, monoclinic, thortveitite group).", "Measured: volume 12.62 Å³/atom (diffraction)."], "structure": {"cell": {"a": 6.79, "b": 8.922, "c": 4.702, "beta": 102.25}, "sites": [["Yb", "4g", 0, 0.3084, 0], ["Si", "4i", 0.2182, 0, 0.4094], ["O", "2c", 0, 0, 0.5], ["O", "4i", 0.3836, 0, 0.7147], ["O", "8j", 0.2347, 0.1504, 0.2183]], "relaxed_in": "r²SCAN", "before_relaxation": {"source": "a measured one from the Crystallography Open Database", "space_group": "C2/m", "cell": {"a": 6.802, "b": 8.875, "c": 4.703, "beta": 102.12}, "sites": [["Yb", "4g", 0, 0.3069, 0], ["Si", "4i", 0.2189, 0, 0.4125], ["O", "2c", 0, 0, 0.5], ["O", "4i", 0.3831, 0, 0.7151], ["O", "8j", 0.2361, 0.1504, 0.2197]]}}, "notes_on_the_results": {"notes": ["Through its 6 O, Yb shares edges with 3 Yb, and corners with 6 Si. Through its 4 O, Si shares corners with 6 Yb and 1 Si (Si–O–Si 180°).", "Another structure of this formula, one built by analogy with a form of Er₂Si₂O₇, in space group P2_1/c, is level with the crystal, and has nearly the same volume.", "The relaxed crystal is itself among the listed phases, one from the Materials Project, and the Materials Project or the COD lists a sample in its space group.", "The magnetic order is undecided, since the states that were compared may fill their orbitals differently.", "A run with spin–orbit coupling can settle in several states, so it was started both afresh and from the saved density of a run without the coupling. The start from the density gives the values with the coupling, since it ended 22 meV per Yb atom below the fresh start, which had a gap of 0.68 eV. These starts can't rule out a still lower state. Each run that read the density was on our DFT code, and its time includes a repeat of the run that saved it."]}, "run_times": {"relaxation_and_ground_state": ["Our DFT code, r²SCAN single point, 9 runs (11 atoms): from 12 s (144 k-points, light settings) to 52 s (144 k-points, spin-polarised, light settings) on 4 vCPUs (AMD EPYC), summing to 4.6 min.", "Our DFT code, r²SCAN single point, 14 runs (spin-polarised): from 12 s (22 atoms, 72 k-points, light settings) to 90 s (44 atoms, 36 k-points, light settings) on 16 vCPUs, summing to 12 min.", "Our DFT code, r²SCAN relaxation, 2 runs (spin-polarised): 72 s (11 atoms, 144 k-points, 9 steps) and 2.2 min (22 atoms, 72 k-points, 7 steps) on 16 vCPUs (AMD EPYC).", "Our DFT code, r²SCAN single point with band energies, 2 runs (22 atoms, 144 k-points, spin-polarised): 53 s (bands at 17 k-points) and 58 s (bands at 86 k-points) on 16 vCPUs (AMD EPYC).", "Our DFT code, r²SCAN single point with band energies (22 atoms, 24 k-points, bands at 12 k-points, spin-polarised): 50 s on 4 vCPUs (Intel Xeon 6975P-C).", "Our DFT code, r²SCAN+SOC single point with band energies, 2 runs (22 atoms, 24 k-points): 2.4 min (bands at 12 k-points) and 10 min (with a search for the band edges over many further k-points) on 16 vCPUs (AMD EPYC).", "Our DFT code, r²SCAN+SOC single point with band energies, 2 runs (22 atoms, 24 k-points): 9.7 min (bands at 12 k-points) and 46 min (with a search for the band edges over many further k-points) on 4 vCPUs (Intel Xeon).", "Together these used 12 vCPU-hours."]}}